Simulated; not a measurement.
{"formula": "Ag3SbS4", "space_group": "I-42m", "property": "Pockels effect", "method": {"name": "r²SCAN perturbation theory for χ⁽²⁾, the Raman tensors, the Born charges and the vibrations at Γ, in a clamped cell at 0 K and at low optical frequency", "program": "The DFT code, with our own scripts for combining those by Veithen, Gonze and Ghosez's formula", "known_error": "The error of these figures isn't known, since our tests against measurement counted no such run."}, "notes": ["The values leave out spin–orbit coupling.", "The remaining notes are on the crystal's structure and ground state.", "r²SCAN puts Cu's and Ag's filled d levels too high, so such a compound's gap is typically 0.6 to 1.1 eV too narrow, and can close."], "caution": "Some of these results are doubtful; see the notes after them.", "values": {"largest_r_pm_per_V": null, "largest_n3r_pm_per_V": null, "largest_n3r_over_the_permittivity_along_the_field_pm_per_V": null}, "structure": {"cell": {"a": 5.813, "c": 11.484}, "sites": [["Ag", "2a", 0, 0, 0], ["Ag", "4d", 0, 0.5, 0.25], ["Sb", "2b", 0, 0, 0.5], ["S", "8i", 0.2356, 0.2356, 0.3796]], "relaxed_in": "r²SCAN", "starting_structure": "a calculated one from the Open Quantum Materials Database"}, "ground_state": {"method": "r²SCAN", "program": "dft", "energy_above_hull_meV_per_atom": 14, "magnetic_order": "none"}, "notes_on_the_results": {"notes": ["This run failed a check, so its figures are only in these notes, as calculated, and aren't given as values. In r²SCAN the least direct gap is only 0.50 eV, under our limit of 0.7 eV, below which a response of third order depends strongly on the gap, and may not be converged.", "The electrons' response keeps r²SCAN's own gap, which is about 0.5 eV on its k-mesh, though a mesh can miss the band edges. The cell is clamped, as above its acoustic resonances, so the part that a piezoelectric strain adds is left out.", "r in pm/V, with its electrons' and its ions' parts in brackets, and x, y and z along a, b and c: r₄₁ = +8.27 (+4.70, +3.56), r₆₃ = +8.00 (+4.85, +3.15), and symmetry gives the rest.", "The largest coefficient for any polarisation of the light and direction of the field is 9.44 pm/V, for light polarised at θ = 54° from z and φ = 45° from x, and a field at θ = 56° from z and φ = 45° from x. The clamped permittivity along that field is 11.4.", "Of that coefficient, taken as positive, the electrons give +5.48 pm/V and the ions +3.96. The ions' largest parts come from the vibrations at 201 cm⁻¹ (+3.02 pm/V, with its kinetic energy 81% on S and 10% on Ag), 197 cm⁻¹ (+1.00 pm/V, with 85% on S) and 334 cm⁻¹ (−0.75 pm/V, with 78% on S and 22% on Sb).", "The electrons' refractive index n at low frequency is 2.924 for light polarised across c and 2.968 along it. A field E changes the refractive index n by −n³rE/2.", "The product n³r reaches 240 pm/V, for about the same light and field as r.", "The ratio of n³r to the clamped permittivity along the field reaches 21.1 pm/V, for about the same light and field as r."]}, "run_times": {"this_property": ["r²SCAN DFPT Raman tensors and χ⁽²⁾ with their ground state (8 atoms, 4×4×4 k-mesh, 9×9×9 k-mesh for the density and further k-points of its own for the field's response): 13 min on 16 vCPUs (AMD EPYC).", "r²SCAN DFPT Γ-point phonons, permittivity and Born charges with their ground state (8 atoms, 200 k-points, further k-points of its own for the field's response): 49 s on 16 vCPUs (AMD EPYC).", "Together these used 3.6 vCPU-hours."]}}